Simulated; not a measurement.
{"formula": "Hf2TiPd4As4", "space_group": "Pm", "property": "surface energy and work function", "of": {"face": "(0 0 1)", "terminations": ["Hf, with As at 0.50 Å, Pd at 0.93 Å, Pd at 1.95 Å, As at 2.45 Å, Hf at 2.92 Å and Ti at 3.90 Å beneath it as cut", "As, with Pd at 0.41 Å, Pd at 1.34 Å, As at 1.75 Å and Ti at 2.28 Å beneath it as cut"]}, "method": {"name": "r²SCAN on a slab", "program": "dft", "known_error": "In our r²SCAN tests, work functions were 0.2 eV too low on average and up to 0.7 (37 faces of 16 crystals), and five elements' mean surface energies within 21% of measurement; compounds' are untested."}, "notes": ["The surface stress is rough: in our test on one face of a metal, it went from 0.8 to 1.9 N/m with the mesh and the thickness.", "The cut breaks 12.0 Hf–Pd (2.89 to 2.95 Å), 8.0 Hf–As (2.89 Å) and 8.0 Pd–As (2.47 to 2.49 Å) bonds per nm², for the two new faces together.", "The slab's two sides differ, so its energy and stress are their means, and any pair of numbers is in the order of the terminations.", "The slab is bare and stoichiometric. A learned potential (PET-OMat) chose its cut and starting positions, from which r²SCAN relaxed it, with its middle held. A reconstruction may have been missed, and no other thickness was tried.", "The values leave out spin–orbit coupling."], "caution": "The crystal's structure or ground state is in some doubt; see the notes after the results.", "values": {"mean_surface_energy_J_per_m2": 1.47, "work_function_eV": [3.94, 5.15], "mean_tensile_surface_stress_averaged_over_directions_N_per_m": 1.3, "outer_atoms_move_out_from_slab_middle_A": [{"Hf": -0.21}, {"As": 0.05}]}, "structure": {"cell": {"a": 6.489, "b": 3.863, "c": 7.662, "beta": 90.76}, "sites": [["Hf", "1a", 0, 0, 0], ["Hf", "1b", 0.0871, 0.5, 0.3809], ["Ti", "1a", 0.5042, 0, 0.8724], ["Pd", "1a", 0.3988, 0, 0.259], ["Pd", "1a", 0.9094, 0, 0.6286], ["Pd", "1b", 0.1795, 0.5, 0.7508], ["Pd", "1b", 0.6928, 0.5, 0.1263], ["As", "1a", 0.3289, 0, 0.5752], ["As", "1a", 0.7995, 0, 0.3163], ["As", "1b", 0.2941, 0.5, 0.0612], ["As", "1b", 0.7616, 0.5, 0.8043]], "relaxed_in": "r²SCAN", "starting_structure": "a calculated one from the Open Quantum Materials Database", "slab": {"atoms": 22, "thickness_A": 15.3, "surface_cell": {"a": 3.86, "b": 6.49, "gamma": 90.0}}}, "ground_state": {"method": "r²SCAN", "program": "dft", "energy_above_hull_meV_per_atom": 5, "magnetic_order": "none"}, "notes_on_the_results": {"notes": ["Another cut of this face gives 1.38 J/m², as the mean of its two sides.", "The remaining notes are on the crystal's structure and ground state.", "The ground state's bands, in r²SCAN, touch or overlap only slightly, and that functional can close a real gap."]}, "run_times": {"this_property": ["The learned potential PET-OMat, first guess at the structure, which DFT may not use (11 atoms): 10 s on 4 vCPUs (AMD EPYC).", "The learned potential PET-OMat, screening and relaxations of candidate slabs, 3 runs (at most 112 atoms): from 60 s (1 face) to 4.2 min (15 faces) on 16 vCPUs (Intel Xeon), summing to 6.5 min.", "r²SCAN relaxation in a fixed cell, 6 runs (cell with vacuum): from 59 s (33 atoms, 40 k-points, 6 steps) to 10 min (66 atoms, 20 k-points, 7 steps) on 16 vCPUs, summing to 20 min.", "r²SCAN single point, 12 runs: from 24 s (11 atoms, 1,134 k-points) to 6.0 min (66 atoms, 42 k-points, cell with vacuum) on 16 vCPUs, summing to 25 min.", "Together these used 14 vCPU-hours.", "These runs were for 6 cuts of its faces together."]}}